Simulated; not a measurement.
{"formula": "Ba2ScWO6", "space_group": "R-3m", "property": "magnetic ground state among collinear orders", "method": {"name": "r²SCAN+U (U = 3 eV on W)", "program": "dft", "known_error": "On oxides and halides with a U in our tests, it told rightly whether a magnet has a net moment or is an antiferromagnet in 158 of 184, missed measured ordered moments by 0.3 μB on average, and gave an order to 10 of 11 that really have none. Its competing phases and elements may have used one too. Put on one zero, their energies agreed within 0.13 meV per atom in nine of ten, but about one magnetic run in fifty ended in another state."}, "notes": ["The moments are spins alone, and a site's is that within a sphere whose radius is about 0.4 of its atom's shortest bond. That holds only a third to three quarters of a 4d or 5d ion's spin.", "The values with spin–orbit coupling rest on a further run, with no atom moved and the spins started along c. All the others leave it out.", "The gap in r²SCAN+U may be too narrow, but a U on Mo or W can also open a gap in a crystal that is really a metal.", "The magnetic orders were compared without spin–orbit coupling, which is strong on W, and can change which is lowest.", "A U can give moments to a compound with one d electron that really has none, as it does the metal SrVO₃, and VO₂, whose ions really pair.", "With a U, an order of the d orbitals can distort a crystal far more than it really does."], "caution": "Some of these results are doubtful; see the notes after them.", "values": {"magnetic_order": "antiferromagnetic", "kind_of_order_is_decided_in_this_method": true, "net_moment_μB_per_formula_unit": 0.0, "site_moments_μB": {"W": [0.43, -0.43]}, "with_spin_orbit": {"sizes_of_spin_moments_μB": {"W": 0.4}}, "without_it_on_the_same_k_points": {"sizes_of_spin_moments_μB": {"W": 0.43}}, "list_of_orders": [{"order": "the ground state's order (spins opposed in 1/3 of the W–W pairs at 5.77 Å)", "energy_meV_per_magnetic_atom": -3.7}, {"order": "spins opposed in all of the W–W pairs at 5.77 Å", "energy_meV_per_magnetic_atom": -0.9}, {"order": "parallel spins", "energy_meV_per_magnetic_atom": 0}, {"order": "spins opposed in 2/3 of the W–W pairs at 5.77 Å", "energy_meV_per_magnetic_atom": 0.9}]}, "structure": {"cell": {"a": 5.835, "c": 14.033}, "sites": [["Ba", "6c", 0, 0, 0.2511], ["Sc", "3a", 0, 0, 0], ["W", "3b", 0, 0, 0.5], ["O", "18h", 0.1625, 0.8375, 0.5793]], "relaxed_in": "r²SCAN+U (U = 3 eV on W)", "starting_structure": "a calculated one, made by putting other elements into a structure from the Materials Project or the Crystallography Open Database and relaxing it with the learned potential PET-OMat"}, "ground_state": {"method": "r²SCAN+U", "program": "dft", "energy_above_hull_meV_per_atom": 14}, "notes_on_the_results": {"notes": ["By their coarse meshes of k-points, the list's energies can be several meV off.", "The crystal's relaxation began in space group I4/mmm with 10 atoms in the primitive cell, and didn't keep that symmetry.", "The lowest calculated mixture of competing phases rests on the fitted energy of W, with which that metal's compounds are usually off by 0.1 eV for each of its atoms, and seldom by over 0.3. Alloys and other metal-rich compounds of W are left out in r²SCAN+U, and one of them might lower the mixture.", "Spins are opposed in 1/3 of the W–W pairs at 5.76 Å and in 2/3 at 5.84 Å. The spins form alternating (−1 1 1) layers, 4.8 Å apart. In the usual tetragonal axes of the undistorted crystal, they are (101) layers.", "This is the lowest state found from five collinear starts. The list's distances and energies, per W, are from rougher runs with fewer k-points, on the structure relaxed from parallel spins. With the two compared states relaxed and with the full k-points, this state lies 3.7 meV per W below parallel spins. The list leaves out the state without moments, which lies at +430.", "The electrons with a U may settle in several states, and this is the lowest that a search found in this cell. The orbitals with a U have less symmetry than the starting structure, and the atoms were free to follow."]}}